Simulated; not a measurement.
{"fragment": "CO", "formula": "CO", "covered_by": "Si*, 6 in the cell, or 5.2 a nm²", "face": "NiSi(111)", "about": "Part of a network of reactions for the thermal atomic layer deposition of NiSi on itself. The slab was cut from the crystal at rev-vdW-DF2's lattice (a = 5.156, b = 3.364, c = 5.600 Å), and is 8.2 Å thick, with its lowest 57% of atoms held and Ni and Si outermost. In rev-vdW-DF2 it had the lowest surface energy, by only 1 to 3%, of 39 endings of 9 low-index faces that aren't polar, each in its smallest cell, at chemical potentials midway between those of the film's equilibria with its two neighbouring solids. In rev-vdW-DF2's tests of this slab with Cl, CO and an adatom, a finer k-mesh than the energies' moved an energy of adsorption by up to 0.01 eV (0.8%), a wider cell (where the site was the same) by 0.009 eV (0.7%), and more held layers by 0.03 eV (2.3%), where the percentages are of those energies' mean size.", "method": "Plane-wave PAW DFT in our DFT code. rev-vdW-DF2 made the structures and vibrations, from starts that learned potentials proposed, and r²SCAN+rVV10, optB88-vdW and RPBE are single points on those structures. optB88-vdW is close kin to rev-vdW-DF2, so their agreement shows little. RPBE has no dispersion, so it binds large fragments too weakly, to the slab and to each other. A star marks what is adsorbed. Energies are electronic, with no zero-point energy unless they say so. PET-MAD ran with D3 dispersion. The slab is Ni42Si48, with its lowest 51 atoms held, in a cell of 1.16 nm² by 25 Å, with a dipole correction. Its k-mesh is 2×2 shifted for structures and 3×3 shifted for energies, which are extrapolated from a Gaussian smearing of 0.2 eV. Each energy had a search for lower electronic states. rev-vdW-DF2's also tested for a magnet, and the other methods have spin only where it found one. In a bond or a structure the slab's atoms are marked (s) and the layer's (l), and z is from the slab's highest atom under the layer alone. Atoms count as bonded within 1.22 times the sum of their covalent radii plus 0.1 Å, and hollows of different stacking aren't told apart. Wavenumbers are with the slab held still, so by the reduced mass the stretch of a bond to one of its atoms is too low, by up to about half where that atom is much the lighter. The layer is held still too, so the stretch of a heavy atom's bond to one of its light atoms can be several times too low. The layer serves as the surface. Its atoms stay near their places in the lowest arrangement found in which all touch the slab, and none of the slab's moves by over about 1.8 Å. Each energy is taken against that layer alone. Whatever the equation names is added to the whole layer. Whether such a layer would form, or last at a process's temperature, isn't tested here.", "the_layer_alone_in_rev-vdW-DF2": {"copies_by_their_bonds": {"Si to 1 Ni and 3 Si": 2, "Si to 2 Ni and 3 Si": 2, "Si to 1 Ni and 1 Si": 1, "Si to 2 Ni and 1 Si": 1}, "contacts_of_bonding_length_between_copies": {"Si–Si": 3}}, "known_errors": ["Against 9 binding energies of H, O and small molecules on Ru, Rh and Ir, derived from measurements, the mean absolute error was 0.33 eV (29% of the mean size) in rev-vdW-DF2, 0.49 (43%) in r²SCAN+rVV10, 0.33 (29%) in optB88-vdW and 0.29 (25%) in RPBE. In rev-vdW-DF2, all of them were too strong. RPBE's error is mostly that of NH₃ and two alkanes, which it binds too weakly or not at all. In rev-vdW-DF2, 7 differences between them of over 0.2 eV (0.61 on average) were 25% off, and 100% had the right sign. So rev-vdW-DF2 missed our pass mark (0.2 eV and 25%, with differences under 50% off and 85% right in sign). Trends between faces are barely tested. No measured case had a halogen, a precursor or a large ligand, or was on Mo or a compound.", "That check is of clean faces. Among spectators only two values were checked, water's binding among O on Ru and CO's barrier to burning among O on Rh (with 0.44 of a layer, against the measured 0.5), and the mean absolute error was 0.18 eV (20% of the mean size) in rev-vdW-DF2, 0.33 (37%) in r²SCAN+rVV10, 0.18 (21%) in optB88-vdW and 0.27 (30%) in RPBE. These are too few for a pass.", "A lower arrangement may exist. A fragment that is no step's reactant has seldom had such a start.", "Of 161 random states and tops on covered faces, a search twice as long from another seed found one lower by over 0.1 eV for 29 (18%), by 1.12 eV at most, and only a higher one for 25. It found one for 1 of the 2 that had none.", "In 14 random cases with no spin in the narrower cells, VASP's r²SCAN+rVV10 gave the saddles' heights over their two ends within 0.008 eV of this program's on average (1.0% of their mean size), and 0.04 eV at worst."], "search": "The learned potential PET-MAD relaxed 40 starts, and then 16 changes to the lowest. Another learned potential relaxed the lowest again, with more starts. DFT relaxed 5 of the proposed structures.", "reaction": "CO(g) → CO*", "its_energy_eV": {"covered": {"rev-vdW-DF2": -0.95, "r²SCAN+rVV10": -1.06, "optB88-vdW": -0.91, "RPBE": -0.51, "range": "0.55 eV, 64% of their mean size (0.15 eV without RPBE)", "signs": "agree"}, "clean": {"rev-vdW-DF2": -1.01, "r²SCAN+rVV10": -1.08, "optB88-vdW": -0.98, "RPBE": -0.68}}, "rise_from_the_clean_face_eV": {"rev-vdW-DF2": 0.06, "r²SCAN+rVV10": 0.02, "optB88-vdW": 0.07, "RPBE": 0.18, "range": "0.16 eV, of values near zero (0.05 eV without RPBE)", "signs": "too near zero to tell"}, "in_rev-vdW-DF2": {"bonded": "C to 1 Ni", "bonded_on_the_clean_face": "C to 2 Si", "bonds_to_the_slab_Å": {"C1–Ni(s)": [1.79]}, "own_bonds_Å": {"C1–O2": 1.15}, "bader_charge_e": -0.18, "bader_charges_e": {"C1": 0.92, "O2": -1.1}, "work_function_eV": {"the_layer_alone": 4.86, "with_it": 4.89}, "wavenumbers_cm-1": "59 77 370 383 398 2007", "structure_Å": "C1 0.00 0.00 1.67; O2 -0.19 -0.01 2.80; Ni(s) 0.23 0.00 -0.11"}, "run_times": ["a search for a fragment's layers with the learned potential PET-MAD (111 atoms): 1,681 s on 16 vCPUs (AMD EPYC).", "anneals by molecular dynamics, and relaxations with a learned potential, and not DFT (96 atoms): 112 s on one shared H100.", "relaxations with a learned potential, and not DFT, 2 runs (96 to 98 atoms): 1 to 5 s each on one shared H100.", "rev-vdW-DF2 relaxation of a slab in our DFT code, 10 runs (96 to 98 atoms): 50 to 279 s each on 16 vCPUs (AMD EPYC, Intel Xeon).", "rev-vdW-DF2 single point on a slab in our DFT code, with a search for lower electronic states, 3 runs (96 to 98 atoms): 33 to 327 s each on 16 vCPUs (AMD EPYC).", "a search for a fragment's poses with the learned potential PET-MAD (98 atoms): 255 s on 16 vCPUs (AMD EPYC).", "r²SCAN+rVV10 single point on a slab in our DFT code, with a search for lower electronic states, 2 runs (96 to 98 atoms): 110 to 344 s each on 16 vCPUs (AMD EPYC, Intel Xeon).", "optB88-vdW single point on a slab in our DFT code, with a search for lower electronic states, 2 runs (96 to 98 atoms): 56 to 168 s each on 16 vCPUs (AMD EPYC, Intel Xeon).", "RPBE single point on a slab in our DFT code, with a search for lower electronic states, 2 runs (96 to 98 atoms): 38 to 118 s each on 16 vCPUs (AMD EPYC, Intel Xeon).", "rev-vdW-DF2 force constants of an adsorbate by finite differences in our DFT code (98 atoms): 771 s on 16 vCPUs (Intel Xeon)."]}